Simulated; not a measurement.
{"formula": "V3Ni4Pt4", "space_group": "Immm", "property": "a calculation that gave no result", "of": {"calculation": "the spins' linear response", "settings": {"transition": "Curie", "functional": "r2SCAN"}}, "method": {"name": "the spins' linear response, for the crystal as relaxed in r²SCAN", "program": "dft"}, "notes": ["The remaining notes are on the crystal's structure and ground state.", "r²SCAN can give a metal moments that are too large, or that the real one lacks, and can choose the wrong order."], "caution": "The crystal's structure or ground state is in some doubt; see the notes after the results.", "structure": {"cell": {"a": 2.666, "b": 3.646, "c": 29.178}, "sites": [["V", "2a", 0, 0, 0], ["V", "4i", 0, 0, 0.3641], ["Ni", "4i", 0, 0, 0.0935], ["Ni", "4i", 0, 0, 0.2698], ["Pt", "4i", 0, 0, 0.1823], ["Pt", "4i", 0, 0, 0.4521]], "relaxed_in": "r²SCAN", "starting_structure": "a calculated one from the Alexandria database"}, "ground_state": {"method": "r²SCAN", "program": "dft", "energy_above_hull_meV_per_atom": 51, "magnetic_order": "ferromagnetic", "kind_of_order_is_decided_in_this_method": false}, "notes_on_the_results": {"notes": ["The calculation in r²SCAN gave no ordering temperature. The response couldn't be completed, as happens where a moment dies on the finer mesh or the state is unstable, so there are no values.", "The remaining notes are on the crystal's structure and ground state.", "The magnetic order is undecided, since the lowest states are too close to rank with confidence."]}, "run_times": {"this_calculation": ["r²SCAN single point (11 atoms, 144 k-points, spin-polarised, light settings): 19 s on 4 vCPUs (AMD EPYC).", "r²SCAN single point with exchange couplings, stopped by an error (11 atoms, 900 k-points, spin-polarised): 17 min on 16 vCPUs (Intel Xeon).", "Together these used 4.6 vCPU-hours."]}}